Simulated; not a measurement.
{"formula": "Sc4RhPdCu2", "space_group": "R-3m", "property": "orbital make-up of the electronic states", "method": {"name": "r²SCAN, with Löwdin's projections of the states", "program": "our DFT code", "known_error": "In our tests on 61 crystals, our DFT code and VASP agreed within 0.05 eV on a centre and 1 point on a share nine times in ten, but another choice of orbitals often changes a share by 10 to 60% of itself, and typically moves a centre by 0.1 eV, or by 0.3 for an early metal's d and 0.7 for a metal's p."}, "notes": ["Our DFT code projects the states on free atoms' orbitals, made orthogonal by Löwdin's method, and our own script averages over energy, so counts and shares are approximate.", "A shell's centre is the mean energy of the middle 80% of its filled states, over all its element's atoms, and its marks are the means around their 10% and 90% points. Its count includes its share of the bonds, so a formally empty shell has one too.", "Energies are from the Fermi level, and states are counted down to −12 eV, or −17 for Sc 3d. A shell may have gaps between its marks, so its centre is a mean and needn't be a level. Weight in a distant band can pull a mark far out, and the centre too.", "Densities of states are of both spins, and are converged to about 5%, except beside narrow peaks and in dips. Those at the Fermi level are averaged over about 0.1 eV, so beside a steep edge they take in its tail.", "The rest of the states lies in shells that aren't named, such as most elements' outer s, or in no orbital, as between the atoms. Most metals' empty p shells aren't projected on, so their neighbours' counts and shares take in part of that weight.", "The d shell of Sc is wide enough to take in part of the neighbours' states, so its weight in the filled states and at the Fermi level can be too high."], "values": {"filled_shells": {"Sc 3d": {"electrons_per_atom": 1.9, "centre_eV": -2.2, "lower_mark_eV": -4.3, "upper_mark_eV": -0.3}, "Rh 4d": {"electrons_per_atom": 8.4, "centre_eV": -2.82, "lower_mark_eV": -3.9, "upper_mark_eV": -1.9}, "Pd 4d": {"electrons_per_atom": 9.3, "centre_eV": -3.74, "lower_mark_eV": -4.4, "upper_mark_eV": -2.7}, "Cu 3d": {"electrons_per_atom": 9.7, "centre_eV": -3.35, "lower_mark_eV": -4.0, "upper_mark_eV": -2.6}}, "states_at_the_fermi_level_per_eV_per_atom": 0.58, "mean_states_per_eV_per_atom_in_ranges_from_the_fermi_level": {"−1.5 to 0 eV": 0.5, "−0.3 to 0 eV": 0.61, "0 to 0.3 eV": 0.65, "0 to 1.5 eV": 0.94}, "shares_at_the_fermi_level_percent": {"Sc 3d": 56, "Cu 3d": 5, "Rh 4d": 5, "Pd 4d": 3, "the rest": 31}, "states_at_the_fermi_level_per_eV_per_atom_of_its_element": {"Sc 3d": 0.65, "Rh 4d": 0.21, "Pd 4d": 0.15, "Cu 3d": 0.11}}, "structure": {"cell": {"a": 4.594, "c": 22.513}, "sites": [["Sc", "6c", 0, 0, 0.1232], ["Sc", "6c", 0, 0, 0.3734], ["Rh", "3a", 0, 0, 0], ["Pd", "3b", 0, 0, 0.5], ["Cu", "6c", 0, 0, 0.2509]], "relaxed_in": "r²SCAN", "starting_structure": "a calculated one from the Alexandria database"}, "ground_state": {"method": "r²SCAN", "program": "our DFT code", "energy_above_hull_meV_per_atom": 8, "magnetic_order": "none"}, "notes_on_the_results": {"notes": ["Within 1.5 eV of the Fermi level the density of states, per eV and atom and averaged over about 0.1 eV, is highest (1.38) at +1.30 eV. Within 1.5 eV of the Fermi level it is lowest (0.33) at −1.25 eV."]}, "run_times": {"this_property": ["Our DFT code, r²SCAN single point with density of states (8 atoms, 9×9×9 k-mesh, 17×17×17 k-mesh for the density of states): 33 s on 16 vCPUs (AMD EPYC)."]}}